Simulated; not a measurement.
{"formula": "Y2TiAu3Al4", "space_group": "P-4m2", "property": "Mössbauer parameters", "of": {"nucleus": "197Au"}, "method": {"name": "r²SCAN", "program": "dft", "known_error": "Those of linear gold(I) were 11 to 38% too small, and those of square-planar gold(III) up to 1.9 mm/s off, most of all where the measured one is near zero. These runs use the DFT code's usual PAW data, as the ground state did."}, "notes": ["The hyperfine field rests on the calculated magnetic order, leaves out its orbital and dipolar parts, which can be as large, and isn't given as a value. It has hardly been tested at this nucleus, and may be several times off.", "Spin–orbit coupling is left out, which can move the gradients at and beside Au. In our tests it moved some heavy elements' by next to nothing, and Bi's in Bi₂Se₃ by over half.", "The gradients are those of the magnetic state, whose order, uneven filling of the orbitals or slight distortion can give a site a gradient or an asymmetry that the structure's symmetry forbids.", "Where the asymmetry is near 1, the signs and Vzz's axis say little.", "The line was fitted to shifts from −1.47 to +2.45 mm/s, so one outside that range may be further off."], "caution": "Some of these results are doubtful; see the notes after them.", "values": {"sites": {"Au1": {"isomer_shift_mm_per_s": null, "quadrupole_splitting_mm_per_s": 1.41, "Vzz_1e21_V_per_m2": 13.3, "asymmetry": 0, "Vzz_axis": "along c", "contact_hyperfine_field_T": null}, "Au2": {"isomer_shift_mm_per_s": null, "quadrupole_splitting_mm_per_s": -0.2, "Vzz_1e21_V_per_m2": -1.67, "asymmetry": 0.95, "Vzz_axis": "at right angles to c", "contact_hyperfine_field_T": null}}}, "structure": {"cell": {"a": 4.183, "c": 11.212}, "sites": [["Y", "2g", 0, 0.5, 0.2496], ["Ti", "1a", 0, 0, 0], ["Au", "1b", 0.5, 0.5, 0], ["Au", "2g", 0, 0.5, 0.6339], ["Al", "1c", 0.5, 0.5, 0.5], ["Al", "1d", 0, 0, 0.5], ["Al", "2g", 0, 0.5, 0.8557]], "relaxed_in": "r²SCAN", "starting_structure": "a calculated one from the Alexandria database"}, "ground_state": {"method": "r²SCAN", "program": "dft", "energy_above_hull_meV_per_atom": 77, "magnetic_order": "antiferromagnetic"}, "notes_on_the_results": {"notes": ["The parameters are for atoms at rest. Velocities are for the γ ray of 77.3 keV. The splitting has the sign of eQVzz, for the ground level's tabulated quadrupole moment Q of +547 mb (Stone, IAEA, INDC(NDS)-0833, 2021). A site's number counts its element's sites in the structure's order.", "At Au1 the isomer shift comes out as +3.98 mm/s.", "At Au1 the calculation gives a contact hyperfine field of zero.", "At Au2 the isomer shift comes out as +5.63 mm/s.", "At Au2, a coarser mesh of k-points changes the quadrupole splitting by 0.02 mm/s.", "At Au2 the calculation gives a contact hyperfine field of zero.", "By Löwdin's projections in the DFT code, Au1's d orbitals hold 9.51 electrons, and dxy + dx²−y² − (dxz + dyz)/2 − dz² is −0.01, with z along the axis of Vzz; Au2's d orbitals hold 9.54 electrons, and dxy + dx²−y² − (dxz + dyz)/2 − dz² is 0.00, with z along the axis of Vzz. These counts move charge from anions to cations, so they compare only between sites with like neighbours, and to about 0.03 electron. A positive imbalance makes Vzz more positive, but uneven p orbitals, which aren't counted, often outweigh it.", "The isomer shift is against a source in Pt, from the density at the nucleus by a straight line that is fitted to the measured shifts of 12 sites. It misses those by nearly a fifth of their range, so the shift isn't given as a value.", "The remaining notes are on the crystal's structure and ground state.", "DFT often gives a metal weak moments that the real one lacks, so this one's may not be real."]}, "run_times": {"this_property": ["r²SCAN single point with electric field gradients (20 atoms, 486 k-points, spin-polarised): 3.8 min on 16 vCPUs (Intel Xeon).", "r²SCAN single point with electric field gradients on a coarser k-mesh as a check (20 atoms, 216 k-points, spin-polarised): 5.8 min on 4 vCPUs (Intel Xeon).", "r²SCAN single point, 2 runs (20 atoms, 288 k-points, spin-polarised): 1.7 to 4.1 min each on 16 vCPUs.", "Together these used 2.9 vCPU-hours."]}}